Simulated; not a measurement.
{"formula": "CuIn", "space_group": "Cmcm", "property": "plasma frequency and Fermi velocity", "method": {"name": "r²SCAN", "program": "The DFT code and BoltzTraP2 26.3.1", "known_error": "In our tests on 28 metals, its plasma frequencies missed the measured ones by 13% in the median and were mostly too high, most of all in the magnets Fe and FeSn, at 1.7 and 2.6 times the measured."}, "notes": ["BoltzTraP2 interpolated the bands from 1224 irreducible k-points. The sums over the Fermi surface are at 300 K, without spin–orbit coupling. The plasma frequency is Drude's, unscreened. All electrons are taken to have one mean free path λ, which isn't calculated. Correlations that make electrons heavier are left out."], "caution": "The crystal's structure or ground state is in some doubt; see the notes after the results.", "values": {"plasma_frequency_eV": 8.53, "rms_fermi_velocity_1e5_m_per_s": 12.5, "resistivity_times_mean_free_path_1e-16_ohm_m2": 8.75, "lowest_plasma_frequency_eV": 8.05, "highest_plasma_frequency_eV": 8.82, "resistivity_times_mean_free_path_along_best_axis_1e-16_ohm_m2": 8.13, "resistivity_times_mean_free_path_along_worst_axis_1e-16_ohm_m2": 9.79}, "structure": {"cell": {"a": 3.419, "b": 9.811, "c": 4.161}, "sites": [["Cu", "4c", 0, 0.0725, 0.25], ["In", "4c", 0, 0.3493, 0.25]], "relaxed_in": "r²SCAN", "starting_structure": "a calculated one from the Alexandria database"}, "ground_state": {"method": "r²SCAN", "program": "dft", "energy_above_hull_meV_per_atom": 80, "magnetic_order": "none"}, "notes_on_the_results": {"notes": ["The plasma frequency is 8.82 eV along c, 8.70 along a and 8.05 along b, with a root mean square of 8.53. On their own k-mesh, these sums have 0.31 states per eV and atom at the Fermi level.", "The resistivity times λ is 8.13 × 10⁻¹⁶ Ω m² along c, 8.50 along a and 9.79 along b, with a harmonic mean of 8.75.", "The remaining notes are on the crystal's structure and ground state.", "Another structure of this formula, one from Alexandria in space group P6/mmm, lies 80 meV per atom below the crystal."]}, "run_times": {"this_property": ["r²SCAN single point with band energies, 4 runs (4 atoms, 648 k-points): from 7 s (bands at 192 k-points) to 20 s (bands at 320 k-points) on 4 vCPUs, summing to 54 s.", "r²SCAN single point with band energies (4 atoms, 648 k-points, bands at 1,224 k-points): 15 s on 16 vCPUs (Intel Xeon).", "BoltzTraP2, band interpolation and Boltzmann transport, 3 runs (4 atoms, 4 bands): from 10 s (192 irreducible k-points) to 12 s (1,224 irreducible k-points) on 4 vCPUs (Intel Xeon), summing to 32 s.", "Together these used 9.7 vCPU-minutes."]}}